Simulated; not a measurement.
{"formula": "Mg2OsH6", "space_group": "Fm-3m", "property": "lattice thermal conductivity", "of": {"temperature_K": 300}, "method": {"name": "harmonic phonons by finite displacements in r²SCAN", "program": "Our DFT code for the forces and phonopy 4.13 for the interpolation, with our own scripts for the force constants and sums", "known_error": "In our tests of r²SCAN, 11 of 136 crystals with a measured structure had an imaginary mode, and in 7 crystals whose lowest mode was at 20i to 73i cm⁻¹, VASP's lay within 9 cm⁻¹ of it."}, "notes": ["The values leave out spin–orbit coupling.", "The remaining notes are on the crystal's structure and ground state.", "The gap in r²SCAN is typically 20 to 30% too narrow, by our tests.", "With spin–orbit coupling a gap in r²SCAN is usually too narrow, so it needn't be nearer the real one than the gap without."], "caution": "Some of these results are doubtful; see the notes after them.", "structure": {"cell": {"a": 6.644}, "sites": [["Mg", "8c", 0.25, 0.25, 0.25], ["Os", "4a", 0, 0, 0], ["H", "24e", 0.2534, 0, 0]], "relaxed_in": "r²SCAN", "starting_structure": "a calculated one from the Materials Project"}, "values": {"conductivity_W_per_m_K": null}, "ground_state": {"method": "r²SCAN", "program": "our DFT code", "energy_above_hull_meV_per_atom": 0, "magnetic_order": "none"}, "notes_on_the_results": {"notes": ["No conductivity was calculated, since the Boltzmann equation needs every phonon to be real.", "There are imaginary modes at 3 of the 11 wavevectors that were calculated. The lowest calculated mode is 116i cm⁻¹ at Γ. It has 100% of its kinetic energy on H. H moves furthest. So the crystal would distort at 0 K, unless zero-point motion prevents it. Heat can make such a structure stable, which harmonic phonons can't show."]}, "run_times": {"this_property": ["Our DFT code, r²SCAN single point, 12 runs: from 6 s (9 atoms, 128 k-points) to 17 s (18 atoms, 64 k-points) on 4 vCPUs (AMD EPYC), summing to 2.5 min.", "Our DFT code, r²SCAN single point, 44 runs: from 7 s (36 atoms, 32 k-points) to 21 s (72 atoms, 16 k-points) on 16 vCPUs, summing to 10 min.", "Our DFT code, r²SCAN DFPT permittivity and Born charges with their ground state (9 atoms, 5×5×5 k-mesh, further k-points of its own for the field's response): 12 s on 4 vCPUs (AMD EPYC).", "phonopy, phonon spectrum and thermal properties from given force constants (9 atoms): 4 s on 4 vCPUs (AMD EPYC).", "phonopy, phonon density of states from given force constants (9 atoms): 9 s on 4 vCPUs (AMD EPYC).", "Together these used 2.9 vCPU-hours."]}}